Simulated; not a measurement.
{"formula": "La2Pd4InAs3", "space_group": "P-4m2", "property": "plasma frequency and Fermi velocity", "method": {"name": "r²SCAN", "program": "The DFT code and BoltzTraP2 26.3.1", "known_error": "In our tests on 28 metals, its plasma frequencies missed the measured ones by 13% in the median and were mostly too high, most of all in the magnets Fe and FeSn, at 1.7 and 2.6 times the measured."}, "notes": ["BoltzTraP2 interpolated the bands from 105 irreducible k-points. The sums over the Fermi surface are at 300 K, without spin–orbit coupling. The plasma frequency is Drude's, unscreened. All electrons are taken to have one mean free path λ, which isn't calculated. Correlations that make electrons heavier are left out."], "structure": {"cell": {"a": 4.295, "c": 10.978}, "sites": [["La", "2g", 0, 0.5, 0.2311], ["Pd", "1a", 0, 0, 0], ["Pd", "1b", 0.5, 0.5, 0], ["Pd", "2g", 0, 0.5, 0.6459], ["In", "1c", 0.5, 0.5, 0.5], ["As", "1d", 0, 0, 0.5], ["As", "2g", 0, 0.5, 0.8693]], "relaxed_in": "r²SCAN", "starting_structure": "a calculated one from the Alexandria database"}, "values": {"plasma_frequency_eV": 3.26, "rms_fermi_velocity_1e5_m_per_s": 4.67, "resistivity_times_mean_free_path_1e-16_ohm_m2": 23.2, "lowest_plasma_frequency_eV": 2.54, "highest_plasma_frequency_eV": 3.56, "resistivity_times_mean_free_path_along_best_axis_1e-16_ohm_m2": 19.7, "resistivity_times_mean_free_path_along_worst_axis_1e-16_ohm_m2": 36.3}, "ground_state": {"method": "r²SCAN", "program": "dft", "energy_above_hull_meV_per_atom": 77, "magnetic_order": "none"}, "notes_on_the_results": {"notes": ["The plasma frequency is 3.56 eV in the ab plane and 2.54 along c, with a root mean square of 3.26. On their own k-mesh, these sums have 0.38 states per eV and atom at the Fermi level.", "The resistivity times λ is 19.7 × 10⁻¹⁶ Ω m² in the ab plane and 36.3 along c, with a harmonic mean of 23.2."]}, "run_times": {"this_property": ["r²SCAN single point with band energies (10 atoms, 256 k-points, bands at 50 k-points): 47 s on 4 vCPUs (Intel Xeon).", "r²SCAN single point with band energies, 2 runs (10 atoms, 256 k-points): 16 s (bands at 105 k-points) and 37 s (bands at 320 k-points) on 16 vCPUs (AMD EPYC).", "BoltzTraP2, band interpolation and Boltzmann transport, 2 runs (10 atoms, 5 bands): 3 s (50 irreducible k-points) and 4 s (105 irreducible k-points) on 4 vCPUs (AMD EPYC).", "Together these used 18 vCPU-minutes."]}}